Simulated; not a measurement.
{"formula": "Al5S8", "space_group": "F-43m", "property": "magnetic moments under pressure", "method": {"name": "r²SCAN, from cells of slightly less and more volume with the shape and atoms relaxed, at 0 K", "program": "dft", "known_error": "In our tests of r²SCAN on three strongly magnetic metals, the net moment's fall with pressure was within 12% of the measured one in two of them, but three times too small in YFe₂, and in 29 crystals whose d ln m/d ln V was 1 or more, another meta-GGA found no magnetic order in half, and typically differed by a factor of two in the rest."}, "caution": "Some of these results are doubtful; see the notes after them.", "values": {"log_moment_slope_with_log_volume": null, "hydrostatic_bulk_modulus_GPa": 72.5}, "structure": {"cell": {"a": 9.891}, "sites": [["Al", "4a", 0, 0, 0], ["Al", "16e", 0.3827, 0.3827, 0.3827], ["S", "16e", 0.1334, 0.1334, 0.1334], ["S", "16e", 0.6205, 0.6205, 0.6205]], "relaxed_in": "r²SCAN", "starting_structure": "a calculated one from the Alexandria database"}, "ground_state": {"method": "r²SCAN", "program": "dft", "energy_above_hull_meV_per_atom": 75, "magnetic_order": "ferromagnetic"}, "notes_on_the_results": {"notes": ["With 2% less and more volume (steps of 0.02 in ln V), and the shape and atoms relaxed, in the same magnetic order, the pressure changes by +1.51 and −1.40 GPa, which is a bulk modulus of 72.5 GPa.", "The integral of the spin density's size, which is 0.08 μB per atom, changes by −3.44% when squeezed and by +0.86% when stretched. Those make no single slope, as where the spin state changes. The squeezed side alone gives a d ln m/d ln V of 1.72 and the stretched side 0.43, and neither counts as a result.", "The remaining notes are on the crystal's structure and ground state.", "DFT often gives a metal weak moments that the real one lacks, so this one's may not be real."]}, "run_times": {"this_property": ["r²SCAN relaxation in a fixed cell, 3 runs (13 atoms, 7×7×7 k-mesh, spin-polarised): from 14 s (2 steps) to 29 s (4 steps) on 16 vCPUs (Intel Xeon), summing to 65 s."]}}